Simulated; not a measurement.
{"formula": "RbGdMo2O8", "space_group": "P-3m1", "property": "magnetic ground state among collinear orders", "method": {"name": "r²SCAN", "program": "dft", "known_error": "On compounds whose moments are Gd's in our tests, it told rightly whether a magnet has a net moment or is an antiferromagnet in 74 of 88, and gave a net moment to 14 of the 68 antiferromagnets. Its competing phases and elements may have used any of our builds. Put on one zero, their energies agreed within 0.13 meV per atom in nine of ten, but about one magnetic run in fifty ended in another state."}, "notes": ["The moments are spins alone, and a site's is that within a sphere whose radius is about 0.4 of its atom's shortest bond.", "In a wide-gap oxide of Ti, V, Nb, Ta, Mo or W, the gap in r²SCAN is typically 0 to 15% below the measured edge of absorption, by our tests."], "caution": "Some of these results are doubtful; see the notes after them.", "values": {"magnetic_order": "ferromagnetic", "kind_of_order_is_decided_in_this_method": false, "net_moment_μB_per_formula_unit": 7.0, "magnetisation_T": 0.34, "site_moments_μB": {"Gd": 6.85}, "list_of_orders": [{"order": "spins opposed in 2/3 of the Gd–Gd pairs at 6.01 Å and none at 7.75 Å", "energy_meV_per_magnetic_atom": -0.2}, {"order": "spins opposed in 2/3 of the Gd–Gd pairs at 6.01 Å and all at 7.75 Å", "energy_meV_per_magnetic_atom": -0.2}, {"order": "spins opposed in none of the Gd–Gd pairs at 6.01 Å and all at 7.75 Å", "energy_meV_per_magnetic_atom": 0.0}, {"order": "parallel spins", "energy_meV_per_magnetic_atom": 0}]}, "structure": {"cell": {"a": 6.009, "c": 7.753}, "sites": [["Rb", "1a", 0, 0, 0], ["Gd", "1b", 0, 0, 0.5], ["Mo", "2d", "1/3", "2/3", 0.2418], ["O", "2d", "1/3", "2/3", 0.0198], ["O", "6i", 0.1714, 0.8286, 0.3163]], "relaxed_in": "r²SCAN", "starting_structure": "a calculated one from the Open Quantum Materials Database"}, "ground_state": {"method": "r²SCAN", "program": "dft", "energy_above_hull_meV_per_atom": 38}, "notes_on_the_results": {"notes": ["By their coarse meshes of k-points, the list's energies can be several meV off.", "The lowest orders that were compared lie within 1 meV per magnetic atom of each other, so in this method the crystal would order only below about 10 K, if at all, unless other pairs of spins couple more strongly.", "The crystal lies 38 meV per atom above another structure of this formula, one from the Materials Project in space group Pbcn.", "The magnetic order is undecided, since the lowest states are too close to rank with confidence. One of them has opposed spins and no net moment, and the values are for another.", "No state is clearly lower than this one, of those found from four collinear starts. The list's distances and energies, per Gd, are from rougher runs with fewer k-points, on the structure relaxed from parallel spins. With the full k-points, and relaxed only where that promised a gain, the best other state lies 0.2 meV per Gd lower. That is so slight that parallel spins are shown by convention. The gap depends on the order: in r²SCAN and on the same k-points, another state, with opposed spins and no net moment, has a gap that is 0.06 eV wider."]}}